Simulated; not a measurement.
{"formula": "Sr2Si", "space_group": "Pnma", "property": "quasiparticle band gap", "method": {"name": "G₀W₀ from r²SCAN, without phonons or spin–orbit coupling, but for the values that name the coupling", "program": "dft", "known_error": "In our tests on 44 semiconductors without heavy atoms, none an oxide, G₀W₀ from r²SCAN missed the measured band gap by 0.15 eV on average, and was more often too wide."}, "notes": ["Those differ slightly, which adds to the error of any difference between the runs, and can by itself fail a check.", "For the gap with spin–orbit coupling, each band edge is moved as the coupling moves it in r²SCAN.", "The DFT code gives the quasiparticle levels, and our own scripts extrapolate them in plane waves and k-points and interpolate them onto a denser mesh of k-points."], "values": {"band_gap_eV": 0.93, "gap_type": "direct", "valence_top_at": "Γ", "conduction_bottom_at": "Γ", "least_direct_gap_eV": 0.93, "numerical_error_eV": 0.06, "quasiparticle_weight_at_valence_top": 0.71, "quasiparticle_weight_at_conduction_bottom": 0.74, "gap_between_the_same_states_in_r²SCAN_eV": 0.66, "gap_between_the_same_states_with_bare_exchange_eV": 4.8, "band_gap_with_spin_orbit_eV": 0.94, "least_direct_gap_with_spin_orbit_eV": 0.94}, "structure": {"cell": {"a": 8.132, "b": 5.142, "c": 9.58}, "sites": [["Sr", "4c", 0.0187, 0.25, 0.1739], ["Sr", "4c", 0.1506, 0.25, 0.5785], ["Si", "4c", 0.2532, 0.25, 0.8985]], "relaxed_in": "r²SCAN", "starting_structure": "a measured one from the Crystallography Open Database"}, "ground_state": {"method": "r²SCAN", "program": "dft", "energy_above_hull_meV_per_atom": 0, "band_gap_eV": 0.62, "magnetic_order": "none"}, "notes_on_the_results": {"notes": ["On 40 k-points, with the screening and the empty bands cut off at 100 eV, G₀W₀'s gap is an unconverged 0.87 eV. Extrapolating the mesh, from 16 and 40 points, changes that by +0.02 eV. Extrapolating the basis, by runs with harder PAW files and cutoffs of up to 260 eV on a coarser mesh, and by a remainder that is fitted to higher cutoffs in small cells, changes it by +0.05 eV. The numerical error is about ±0.06 eV, mostly from the basis.", "Spin–orbit coupling changes r²SCAN's gap by under 0.02 eV."]}, "run_times": {"this_property": ["G₀W₀@r²SCAN quasiparticle energies with their ground state, 2 runs (12 atoms, 958 bands, 100 eV screening cutoff): 25 s (16 k-points) and 70 s (40 k-points) on 16 vCPUs (AMD EPYC).", "G₀W₀@r²SCAN quasiparticle energies with their ground state (12 atoms, 2 k-points, 958 bands, 100 eV screening cutoff): 22 s on 4 vCPUs (AMD EPYC).", "G₀W₀@r²SCAN quasiparticle energies with their ground state, 2 runs (12 atoms, 2 k-points): 2.6 min (1,027 bands, 105 eV screening cutoff) and 28 min (1,976 bands, 165 eV screening cutoff) on 4 vCPUs (AMD EPYC).", "G₀W₀@r²SCAN quasiparticle energies with their ground state (12 atoms, 2 k-points, 3,862 bands, 260 eV screening cutoff): 19 min on 16 vCPUs (Intel Xeon).", "r²SCAN single point with band energies (12 atoms, 60 k-points, bands at 12 k-points): 16 s on 4 vCPUs (Intel Xeon Platinum 8259CL).", "r²SCAN+SOC single point with band energies (12 atoms, 54 k-points, with a search for the band edges over many further k-points): 18 s on 16 vCPUs (Intel Xeon).", "Together these used 7.7 vCPU-hours."]}}